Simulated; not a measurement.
{"formula": "Ag2PdSnF8", "space_group": "P-1", "property": "band gap under pressure", "method": {"name": "r²SCAN, from cells of slightly less and more volume with the shape and atoms relaxed, at 0 K", "program": "dft", "known_error": "In our tests of r²SCAN on nine mostly stiff crystals without moments, the gap's dE/d ln V was on average 1.0 eV from the measured one and its dE/dP 7 meV per GPa, though a soft crystal's error per GPa can be many times that."}, "notes": ["The slopes leave out spin–orbit coupling, which can change them.", "The remaining notes are on the crystal's structure and ground state.", "r²SCAN puts Cu's and Ag's filled d levels too high, so such a compound's gap is typically 1 to 2 eV too narrow, and can close."], "caution": "Some of these results are doubtful; see the notes after them.", "values": {"gap_slope_with_pressure_meV_per_GPa": null, "gap_slope_with_log_volume_eV": null, "least_direct_gap_slope_with_log_volume_eV": -0.85, "hydrostatic_bulk_modulus_GPa": 29.3}, "structure": {"cell": {"a": 4.857, "b": 5.251, "c": 7.202, "alpha": 84.71, "beta": 87.82, "gamma": 85.19}, "sites": [["Ag", "2i", 0.4342, 0.5109, 0.7518], ["Pd", "1a", 0, 0, 0], ["Sn", "1b", 0, 0, 0.5], ["F", "2i", 0.1357, 0.1256, 0.7376], ["F", "2i", 0.1197, 0.2972, 0.3445], ["F", "2i", 0.3076, 0.7352, 1.0121], ["F", "2i", 0.3519, 0.7965, 0.461]], "relaxed_in": "r²SCAN", "starting_structure": "a calculated one from the Alexandria database"}, "ground_state": {"method": "r²SCAN", "program": "dft", "energy_above_hull_meV_per_atom": 48, "band_gap_eV": 1.33, "band_gap_with_spin_orbit_eV": 1.31, "magnetic_order": "none"}, "notes_on_the_results": {"notes": ["With 2% less and more volume (steps of 0.02 in ln V), and the shape and atoms relaxed, the pressure changes by +0.63 and −0.54 GPa, which is a bulk modulus of 29.3 GPa. Each 1% of volume changes a by 0.65%, b by 0.30% and c by 0.16%, and the angles too.", "The r²SCAN gap changes by +6 meV when squeezed and by −15 meV when stretched. Those make no single slope, as the top of the valence bands moves to another k-point when squeezed. The squeezed side alone gives a dE/d ln V of −0.30 eV and the stretched side −0.77, and neither counts as a result.", "The least direct gap changes by +17 meV when squeezed and by −17 meV when stretched, so its dE/d ln V is −0.85 eV and its dE/dP is 29.1 meV per GPa.", "A slope of under 1 eV in the volume is within the method's error, so even its sign is unsure."]}, "run_times": {"this_property": ["r²SCAN relaxation in a fixed cell, 11 runs (12 atoms, 224 k-points): from 16 s (1 step) to 40 s (5 steps) on 16 vCPUs (AMD EPYC), summing to 5.0 min.", "r²SCAN single point with band energies, 3 runs (12 atoms, 60 k-points, bands at 89 k-points): 8 to 10 s each on 16 vCPUs (AMD EPYC), summing to 28 s.", "Together these used 87 vCPU-minutes."]}}